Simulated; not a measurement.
{"formula": "In(SeO4)F", "space_group": "C2/m", "property": "spin–orbit splittings at the band edges", "method": {"name": "r²SCAN with spin–orbit coupling", "program": "dft", "known_error": "In our tests on 11 semiconductors with no atom heavier than tellurium, r²SCAN's split-off energies were typically 5% under the measured ones (in Carrier and Wei, arXiv:cond-mat/0403409), while its gaps are usually too narrow, and its spin splittings have had only one test against measurement (Sakano et al., arXiv:1205.3005)."}, "notes": ["The bands, and so the gap, were made self-consistent with spin–orbit coupling, with no atom moved.", "The crystal has an inversion, which with time reversal keeps every level twofold, so no band's spins are split.", "The remaining notes are on the crystal's structure and ground state.", "The gap in r²SCAN is typically 20 to 30% too narrow, by our tests."], "values": {"r²SCAN_gap_without_the_coupling_eV": 3.35, "r²SCAN_gap_with_the_coupling_eV": 3.36, "valence_top_at": "Γ", "conduction_bottom_at": "Γ", "valence_spin_splitting_meV": 0, "valence_spin_splitting_coefficient_α_eV_Å": 0, "conduction_spin_splitting_meV": 0, "conduction_spin_splitting_coefficient_α_eV_Å": 0}, "structure": {"cell": {"a": 8.414, "b": 6.833, "c": 8.265, "beta": 117.86}, "sites": [["In", "4i", 0.0435, 0, 0.2182], ["Se", "4i", 0.3393, 0, 0.6801], ["O", "4i", 0.1443, 0, 0.6779], ["O", "4i", 0.2962, 0, 0.463], ["O", "8j", 0.0366, 0.3115, 0.2135], ["F", "4i", 0.169, 0, 0.0505]], "relaxed_in": "r²SCAN", "starting_structure": "a calculated one from the Alexandria database"}, "ground_state": {"method": "r²SCAN", "program": "dft", "energy_above_hull_meV_per_atom": 32, "magnetic_order": "none"}, "notes_on_the_results": {"notes": ["Without the coupling, neither edge is a threefold level that lies clear of the other bands, so no split-off energy is given."]}, "run_times": {"this_property": ["r²SCAN+SOC single point with band energies (14 atoms, 50 k-points, with a search for the band edges over many further k-points): 14 s on 16 vCPUs (AMD EPYC)."]}}